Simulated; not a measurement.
{"formula": "Nb12Zn3Al", "space_group": "Pmmm", "property": "Bader charges", "method": {"name": "r²SCAN, with Bader's analysis of the density", "program": "our DFT code", "known_error": "In our tests on over 100 crystals, our DFT code's and VASP's mean charges of an element differed by 0.01 e in the median, and by about 0.3 e at most, in perchlorates, where our DFT code's match a calculation with all the electrons."}, "notes": ["Sites are numbered by element in the order of the structure's list, and are given only where an element's atoms differ by 0.05 e or more.", "A Bader charge is not an oxidation state: in a salt it's usually smaller, and in an alloy it also counts how the atoms share the space.", "Our own script averages the atoms' charges, and gives any maximum of the density on a bond between two like atoms of a non-metal or metalloid to those atoms.", "Electrons between the atoms, as in an electride, count as an atom's unless the density has a maximum there."], "values": {"mean_charges_e": {"Nb": 0.21, "Zn": -0.78, "Al": -0.19}, "charges_of_unlike_sites_e": {"Nb1": 0.24, "Nb2": 0.18, "Nb3": 0.23, "Nb4": 0.18, "Nb5": 0.21}, "mean_basin_volumes_Å3": {"Nb": 17.6, "Zn": 16.2, "Al": 15.0}}, "structure": {"cell": {"a": 5.162, "b": 5.158, "c": 10.306}, "sites": [["Nb", "2m", 0, 0.2506, 0], ["Nb", "2n", 0, 0.251, 0.5], ["Nb", "2s", 0.5, 0, 0.1235], ["Nb", "2s", 0.5, 0, 0.3733], ["Nb", "4x", 0.2495, 0.5, 0.2499], ["Zn", "1f", 0.5, 0.5, 0], ["Zn", "2q", 0, 0, 0.2507], ["Al", "1h", 0.5, 0.5, 0.5]], "relaxed_in": "r²SCAN", "starting_structure": "a calculated one from the Alexandria database"}, "ground_state": {"method": "r²SCAN", "program": "our DFT code", "energy_above_hull_meV_per_atom": 64, "magnetic_order": "none"}, "run_times": {"this_property": ["Our DFT code, r²SCAN single point with Bader charges (16 atoms, 320 k-points): 23 s on 16 vCPUs (Intel Xeon)."]}}